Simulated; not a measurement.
{"formula": "Sr2Rh2Ir", "space_group": "Immm", "property": "electric field gradients and quadrupole couplings", "method": {"name": "r²SCAN", "program": "dft", "known_error": "These runs use the DFT code's usual PAW data, as the ground state did."}, "notes": ["The gradients are for atoms at rest. Vzz is the tensor's principal value of largest size. A coupling is the size of eQVzz/h, for the isotope's tabulated quadrupole moment Q (Stone, IAEA, INDC(NDS)-0833, 2021).", "Spin–orbit coupling is left out, which can move the gradients at and beside Ir. In our tests it moved some heavy elements' by next to nothing, and Bi's in Bi₂Se₃ by over half.", "The gradients are those of the magnetic state, whose order, uneven filling of the orbitals or slight distortion can give a site a gradient or an asymmetry that the structure's symmetry forbids. Where it makes a site's atoms differ, the largest is given. An NQR line leaves out the hyperfine field of that order, which would split it.", "The remaining notes are on the crystal's structure and ground state.", "The magnetic orders were compared without spin–orbit coupling, which is strong on Rh, and can change which is lowest.", "r²SCAN can give a metal moments that are too large, or that the real one lacks, and can choose the wrong order."], "caution": "Some of these results are doubtful; see the notes after them.", "values": {"sites": {"Sr": {"Vzz_1e21_V_per_m2": -6.84, "asymmetry": 0.27, "isotope": "87Sr", "quadrupole_coupling_size_MHz": 50.4, "highest_NQR_line_MHz": 8.36}, "Rh": {"Vzz_1e21_V_per_m2": -4.28, "asymmetry": 0.32}, "Ir": {"Vzz_1e21_V_per_m2": 17.9, "asymmetry": 0.49, "Vzz_axis": "along c", "isotope": "191Ir", "quadrupole_coupling_size_MHz": 353, "highest_NQR_line_MHz": 183}}}, "structure": {"cell": {"a": 4.506, "b": 5.189, "c": 9.582}, "sites": [["Sr", "4i", 0, 0, 0.3039], ["Rh", "4g", 0, 0.2569, 0], ["Ir", "2b", 0, 0.5, 0.5]], "relaxed_in": "r²SCAN", "starting_structure": "a calculated one from the Alexandria database"}, "ground_state": {"method": "r²SCAN", "program": "dft", "energy_above_hull_meV_per_atom": 37, "magnetic_order": "antiferromagnetic", "kind_of_order_is_decided_in_this_method": false}, "notes_on_the_results": {"notes": ["By Löwdin's projections in the DFT code, Ir's d orbitals hold 8.00 electrons, and dxy + dx²−y² − (dxz + dyz)/2 − dz² is −0.22, with z along the axis of Vzz. These counts move charge from anions to cations, so they compare only between sites with like neighbours, and to about 0.03 electron. A positive imbalance makes Vzz more positive, but uneven p orbitals, which aren't counted, often outweigh it.", "The gradient at Ir is less sure than the known error says.", "At Sr and Rh, a coarser mesh of k-points may change the gradient by up to a quarter, or by 0.04 × 10²¹ V/m² where it is small.", "The remaining notes are on the crystal's structure and ground state.", "The magnetic order is undecided, since the lowest states are too close to rank with confidence."]}, "run_times": {"this_property": ["r²SCAN single point with electric field gradients (10 atoms, 1,716 k-points, spin-polarised): 1.8 min on 16 vCPUs (Intel Xeon).", "r²SCAN single point with electric field gradients on a coarser k-mesh as a check (10 atoms, 880 k-points, spin-polarised): 29 s on 16 vCPUs (Intel Xeon).", "r²SCAN single point (10 atoms, 392 k-points, spin-polarised): 24 s on 16 vCPUs (Intel Xeon).", "Together these used 42 vCPU-minutes."]}}